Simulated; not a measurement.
{"formula": "MoO2ICl", "space_group": "Cc", "property": "Bader charges", "method": {"name": "r²SCAN+rVV10, with Bader's analysis of the density", "program": "our DFT code", "known_error": "In our tests on over 100 crystals, our DFT code's and VASP's mean charges of an element differed by 0.01 e in the median, and by about 0.3 e at most, in perchlorates, where our DFT code's match a calculation with all the electrons."}, "notes": ["Sites are numbered by element in the order of the structure's list, and are given only where an element's atoms differ by 0.05 e or more.", "A Bader charge is not an oxidation state: in a salt it's usually smaller, and in an alloy it also counts how the atoms share the space.", "Our own script averages the atoms' charges, and gives any maximum of the density on a bond between two like atoms of a non-metal or metalloid to those atoms.", "The values leave out spin–orbit coupling.", "The remaining notes are on the crystal's structure and ground state.", "With spin–orbit coupling a gap in r²SCAN+rVV10 is usually too narrow, so it needn't be nearer the real one than the gap without."], "caution": "The crystal's structure or ground state is in some doubt; see the notes after the results.", "values": {"mean_charges_e": {"Mo": 2.5, "O": -0.95, "I": -0.13, "Cl": -0.48}, "charges_of_unlike_sites_e": {"O1": -1.02, "O2": -0.88}, "mean_basin_volumes_Å3": {"Mo": 10.3, "O": 14.3, "I": 42.2, "Cl": 31.1}}, "structure": {"cell": {"a": 15.776, "b": 4.03, "c": 7.332, "beta": 103.43}, "sites": [["Mo", "4a", 0, 0.0928, 0], ["O", "4a", 0.0011, -0.0002, 0.7504], ["O", "4a", 0.0016, 0.4854, 0.5007], ["I", "4a", 0.1745, -0.0061, 0.5869], ["Cl", "4a", 0.3504, 0.4987, 0.9249]], "relaxed_in": "r²SCAN+rVV10", "starting_structure": "a calculated one from the Open Quantum Materials Database"}, "ground_state": {"method": "r²SCAN+rVV10", "program": "our DFT code", "energy_above_hull_meV_per_atom": 22, "magnetic_order": "none"}, "notes_on_the_results": {"notes": ["The remaining notes are on the crystal's structure and ground state.", "At its size, the gap in r²SCAN+rVV10 is typically 20 to 40% too narrow, by our tests, and can be under half the real one."]}, "run_times": {"this_property": ["Our DFT code, r²SCAN+rVV10 single point with Bader charges (10 atoms, 200 k-points): 18 s on 16 vCPUs (Intel Xeon)."]}}